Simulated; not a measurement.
{"formula": "YSc2Ru", "space_group": "Immm", "property": "relaxed structure and formation energy", "method": {"name": "r²SCAN", "program": "dft", "known_error": "On alloys and other crystals with few anions or none in our tests, it missed measured formation enthalpies by 0.05 eV per atom and volumes by 1.5% on average. Its competing phases and elements may have used any of our builds. Put on one zero, their energies agreed within 0.13 meV per atom in nine of ten, but about one magnetic run in fifty ended in another state."}, "notes": ["A learned potential took the relaxation's first steps, and DFT finished it. No distortion of lower symmetry was looked for, except any that an order of spins or orbitals brings, so the crystal may be unstable against one.", "The hull is built from a list of measured and predicted phases of these elements, in the same method. Most of those were relaxed by a learned potential and then loosely by DFT, which in a few left the potential's cell as it was.", "In our tests the cohesive energies of 22 transition metals missed by 0.4 eV per atom on average, and a compound carries its elements' errors in proportion.", "The states at the Fermi level are averaged over about 0.1 eV.", "The formation energy is relative to hcp Y (ferromagnetic in r²SCAN, unlike the real metal; the moments lower that metal by about 40 meV per Y atom), hcp Sc (ferromagnetic in r²SCAN, unlike the real metal; the moments lower that metal by about 40 meV per Sc atom) and hcp Ru.", "Our list of phases has no other structure of this formula, so none was compared."], "values": {"formation_energy_eV_per_atom": -0.304, "energy_above_hull_meV_per_atom": 76, "cohesive_energy_eV_per_atom": 4.92, "band_gap_eV": 0.0, "states_at_fermi_level_per_eV_per_atom": 0.9, "unenhanced_sommerfeld_coefficient_mJ_per_K2_per_mol_of_atoms": 2.12, "density_g_per_cm3": 5.19, "volume_Å3_per_atom": 22.39, "magnetic_order": "none", "dimensions_of_bonding": 3, "is_polar": false, "nearest_neighbours_Å": {"Sc–Ru": 2.67, "Y–Ru": 3.06}, "neighbours": {"Y": "4 Ru at 3.06 Å, 8 Sc (4 at 3.27 and 4 at 3.56 Å) and 2 Y at 3.39 Å", "Sc": "2 Ru at 2.67 Å (79° apart), 6 Sc (4 at 3.24 and 2 at 3.39 Å) and 4 Y (2 at 3.27 and 2 at 3.56 Å)", "Ru": "4 Sc at 2.67 Å and 4 Y at 3.06 Å"}, "shortest_distances_of_other_pairs_Å": {"Ru–Ru": 3.39}, "lowest_mixture_of_other_formulas": [{"formula": "Sc2Ru", "space_group": "I4/mmm", "share_of_atoms": 0.75, "formation_energy_eV_per_atom": -0.506, "structure_is_from": "OQMD"}, {"formula": "Y", "share_of_atoms": 0.25}], "energy_above_that_mixture_meV_per_atom": 76}, "structure": {"cell": {"a": 3.393, "b": 5.091, "c": 10.366}, "sites": [["Y", "2a", 0, 0, 0], ["Sc", "4j", 0.5, 0, 0.3014], ["Ru", "2c", 0.5, 0.5, 0]], "relaxed_in": "r²SCAN", "before_relaxation": {"source": "a calculated one from the Alexandria database", "space_group": "Immm", "cell": {"a": 3.409, "b": 5.093, "c": 10.313}, "sites": [["Y", "2a", 0, 0, 0], ["Sc", "4j", 0.5, 0, 0.2995], ["Ru", "2c", 0.5, 0.5, 0]]}}, "notes_on_the_results": {"notes": ["No lower state came from starting with parallel or opposed spins."]}, "run_times": {"relaxation_and_ground_state": ["The learned potential PET-MAD, first guess at the structure, which DFT may not use (4 atoms): 10 s on 4 vCPUs (AMD EPYC).", "r²SCAN single point, 15 runs: from 9 s (4 atoms, 432 k-points, light settings) to 35 s (8 atoms, 216 k-points, spin-polarised, light settings) on 4 vCPUs (Intel Xeon), summing to 4.7 min.", "r²SCAN single point, 2 runs (8 atoms, spin-polarised, light settings): 19 s (216 k-points) and 20 s (240 k-points) on 16 vCPUs (Intel Xeon).", "r²SCAN relaxation (4 atoms, 432 k-points, 5 steps): 17 s on 4 vCPUs (Intel Xeon).", "r²SCAN relaxation (4 atoms, 2,560 k-points, 5 steps): 18 s on 16 vCPUs (Intel Xeon).", "r²SCAN single point with band energies (4 atoms, 480 k-points, bands at 408 k-points): 18 s on 4 vCPUs (Intel Xeon).", "Together these used 37 vCPU-minutes."]}}